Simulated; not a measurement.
{"what": "Modifying a surface, as before an etch: O replaced by 2 Br, on bare bixbyite Y₂O₃(111)", "coverage": "9 exchanges in the cell, which is 4.6 per nm², or 9 for each (1×1) cell of the unreconstructed face", "series": "The coverage changes, through 1, 3, 6, 9 and 12 in the cell.", "method": "Plane-wave PAW DFT in our DFT code, with a smooth cutoff centred on 570 eV, a Γ-centred 2×2 mesh, a dipole correction, and Gaussian smearing of 0.02 eV, extrapolated to zero. Slabs and gases were relaxed in r²SCAN+rVV10. RPBE, rev-vdW-DF2 and HSE06 are single points on the r²SCAN+rVV10 structures and lattice, and of those only rev-vdW-DF2 has dispersion. The cell keeps the untreated lattice, so a modified layer can be strained. Energies have no zero-point, thermal or spin–orbit terms, and none is a barrier. Each slab's energy had a search for lower electronic states, spin-polarised ones included (a lighter one in HSE06). Each gas is the lowest of a few shapes, in each functional's own lowest spin, which needn't be the measured ground state.", "starting_surface": "Y₄₈O₇₂, over 194.0 Å². The slab was cut from the bulk crystal, with 3 trilayers, of which the lowest is held. Its back is bare and relaxed.", "search": "Basin hopping with short anneals, on the learned potentials PET-MAD-XS and PET-MAD-S (1.6), which have no spin, tried 16,762 structures, with the added atoms on the surface, in its bonds and beneath it. From the lowest, 200 more were tried on another learned potential. The lowest structures at a neighbouring coverage (after a further search) and with other added elements were also tried here, first on a learned potential. The surface's own atoms could move, but none was added or lost beyond the exchange, which fixes only the net composition. A structure didn't count if a molecule had come off, if two like added atoms had bonded, if one lay among the held atoms, or if it stood over 6 Å above the starting top. DFT calculated 20 of them and relaxed 10, with PET-MAD-S choosing the optimiser's steps. The lowest in this cell needn't be the real surface's form, nor one that it can reach.", "known_errors": "This surface's values haven't been checked against measurements. On elemental metals, r²SCAN+rVV10 overbound 14 measured adatoms by a mean 12% of their bonds (0.41 eV), and RPBE erred by 5%. Against nine measured enthalpies of reactions among main-group gases, the bare electronic energies were off by a mean 2% (0.16 eV) in r²SCAN+rVV10, 8% in RPBE, 5% in rev-vdW-DF2 and 2% in HSE06. Against four of tungsten's fluorides, which also lack spin–orbit coupling, r²SCAN+rVV10 overbound by a mean 7% (0.9 eV). Removal energies haven't been checked against measurements, and aren't etch rates. They can jump by several eV between coverages, with how well the hole heals. Of about 1,600 whose remaining atoms another calculation also reached, a fifth were over 10% lower with the rest in its lowest known form. RPBE's removal energies can be far below the others'. In one test each on Si, TiN and HfO₂, relaxing the slabs in RPBE at its own volume raised them by 1, 5 and 19% (up to 0.65 eV), which closed under a fifth of that difference. A second search, twice as hard and from another seed, ended over 0.05 eV a cell above or below the first in 3 of 78 plain overlayers, and in 33 of 76 rebuilt layers. Those 33 differed by a median 3% of the mean reaction energy (0.04 eV), and four by over 10%. On the same structures and one k-point, VASP differed from our DFT code by a mean 0.7% in both 173 reaction energies (0.01 eV) and 100 removal energies (0.03 eV). Lower structures can still have been missed. A rebuilt layer's shift of levels depends on the structure that its search ended in, which all the methods share. In 76 such layers a second search moved it by a mean 22% (0.24 eV) in r²SCAN+rVV10, and by up to 2 eV, with a change of sign. It moved 78 plain overlayers' shifts by a mean 4%, and seven of those by 0.05 to 0.5 eV.", "lowest_structure_in_r²SCAN+rVV10": "Back bonds broken in the cell, besides those of the atoms that were exchanged: 6. Added atoms that lie beneath a neighbour: 4. Atoms other than H, N, O, S and halogens that lie over 1.2 Å from the starting places that they best match: 1 Y (up to 3.2 Å; 1 lifted by over 1.5 Å, and at most 3.2). New bonds among the surface's own atoms: 8 Y–O.", "reaction_energies_eV (negative is downhill)": [{"reaction": "O(surface) + 2 HBr(g) → 2 Br(surface) + H₂O(g)", "mean_from_the_starting_surface": {"r²SCAN+rVV10": -2.61, "RPBE": -1.55, "rev-vdW-DF2": -2.26, "HSE06": -2.24}, "methods_on_its_sign": "they agree", "mean_from_6_to_9_in_the_cell": {"r²SCAN+rVV10": -1.33, "RPBE": -0.46, "rev-vdW-DF2": -1.08, "HSE06": -1.02}}, {"reaction": "O(surface) + Br₂(g) → 2 Br(surface) + 1/2 O₂(g)", "mean_from_the_starting_surface": {"r²SCAN+rVV10": -1.18, "RPBE": -0.14, "rev-vdW-DF2": -0.72, "HSE06": -0.72}, "methods_on_its_sign": "they agree"}], "taking_off_an_atom": {"about": "The energy to take one atom of the surface into the gas, alone or with ligands from within 5 Å. PET-MAD-S ranked up to 12 unlike atoms that have enough within that reach, mostly with only their own and the nearest others, and DFT relaxed what the easiest of those left behind. That had no further search, so each value is an upper bound on its reaction's energy in this cell. A lone atom was taken from a modified site. Bonds and moves are net changes, since a like atom can drop into the hole. Only these products were tried.", "from_this_surface": [{"leaves_as": "YBr₃(g)", "its_unpaired_electrons_in_r²SCAN+rVV10": 0, "energy_eV": {"r²SCAN+rVV10": 2.7, "RPBE": 0.7, "rev-vdW-DF2": 2.39, "HSE06": 1.7}, "methods_on_the_sign": "they agree", "bonds_cut": {"Y–Br": 4}, "its_ligands": "It had 3 of its 3 ligands already.", "atoms_tried": 12, "largest_move_of_the_rest_Å": 0.76}]}, "the_modified_layer": {"about": "All in r²SCAN+rVV10, as means over each group. For the surface's own atoms, two numbers are the values before and after the modification. Bonds are judged by distance. A back bond joins two of the starting surface's atoms, other than H and terminal groups, and counts as broken once it's 25% longer or another atom has gone into it. ICOHP (more negative for a stronger covalent bond, and not a bond energy) and the bond order ICOBI come from our DFT code's own, still provisional projection, and compare only between bonds of the same elements. Bader's charges are left out where their basins are in doubt. Löwdin's depend on the projection, and show only trends.", "added_atoms": [{"atoms": "13 Br, bonded to 3 Y", "height_over_those_Å": 1.98, "Bader_charge_e": -0.72, "Löwdin_charge_e": -0.25, "Br–Y": {"length_Å": 2.931, "range_Å": [2.7, 3.08], "ICOHP_eV": -2.32, "ICOBI": 0.37}}, {"atoms": "3 Br, bonded to 3 Y, with at least one of those over 0.6 Å above it", "height_over_those_Å": 0.83, "Bader_charge_e": -0.73, "Löwdin_charge_e": -0.24, "Br–Y": {"length_Å": 2.935, "range_Å": [2.68, 3.21], "ICOHP_eV": -2.4, "ICOBI": 0.38}}, {"atoms": "1 Br, bonded to 2 Y, with at least one of those over 0.6 Å above it", "height_over_those_Å": 0.58, "Bader_charge_e": -0.71, "Löwdin_charge_e": -0.26, "Br–Y": {"length_Å": 2.828, "range_Å": [2.67, 2.98], "ICOHP_eV": -3.01, "ICOBI": 0.51}}, {"atoms": "1 Br, bonded to 1 Y", "height_over_those_Å": 2.55, "Bader_charge_e": -0.66, "Löwdin_charge_e": -0.29, "Br–Y": {"length_Å": 2.562, "ICOHP_eV": -5.05, "ICOBI": 1.09}}], "lowest_and_highest_added_atom_over_the_starting_top_Å": [-1.6, 5.04], "mean_distance_to_the_nearest_like_added_atom_Å": {"Br": 3.63}, "the_surface's_atoms": [{"atoms": "1 Y, bonded to 1 Br of the added atoms", "rise_Å": -0.17, "Bader_charge_e": [2.2, 2.17], "change_of_Löwdin_charge_e": -0.07, "back_bonds_an_atom": {"before": 6.0, "kept": 5.0, "lost_in_the_exchange": 1.0}, "kept_back_bonds": {"to": "O", "length_Å": [2.309, 2.234], "ICOHP_eV": [-3.34, -3.88], "ICOBI": [0.434, 0.512]}}, {"atoms": "1 Y, bonded to 2 Br of the added atoms", "rise_Å": -0.2, "Bader_charge_e": [2.2, 2.16], "change_of_Löwdin_charge_e": -0.11, "back_bonds_an_atom": {"before": 6.0, "kept": 4.0, "lost_in_the_exchange": 2.0}, "kept_back_bonds": {"to": "O", "length_Å": [2.348, 2.231], "ICOHP_eV": [-3.05, -3.93], "ICOBI": [0.397, 0.546]}}, {"atoms": "12 Y, bonded to 3 Br of the added atoms", "rise_Å": 0.01, "Bader_charge_e": [2.19, 2.15], "change_of_Löwdin_charge_e": -0.18, "back_bonds_an_atom": {"before": 5.1, "kept": 3.5, "broken": 0.3, "lost_in_the_exchange": 1.2, "new": {"O": 0.3}}, "kept_back_bonds": {"to": "O", "length_Å": [2.258, 2.243], "ICOHP_eV": [-3.77, -3.79], "ICOBI": [0.517, 0.514]}}, {"atoms": "2 Y, bonded to 4 Br of the added atoms", "rise_Å": 0.16, "Bader_charge_e": [2.19, 2.11], "change_of_Löwdin_charge_e": -0.23, "back_bonds_an_atom": {"before": 5.5, "kept": 2.5, "lost_in_the_exchange": 3.0}, "kept_back_bonds": {"to": "O", "length_Å": [2.311, 2.173], "ICOHP_eV": [-3.39, -4.51], "ICOBI": [0.441, 0.642]}}, {"atoms": "1 lifted Y, bonded to 4 Br of the added atoms", "rise_Å": 3.25, "Bader_charge_e": [2.21, 2.06], "change_of_Löwdin_charge_e": -0.18, "back_bonds_an_atom": {"before": 6.0, "kept": 0.0, "broken": 2.0, "lost_in_the_exchange": 4.0}}], "broken_back_bonds_in_the_cell": 6}, "levels_eV": {"about": "The edges are the highest filled and lowest empty levels on the mesh, from the vacuum over the top face. The whole slab's are often states of its untreated back, so the upper half's take only levels with a third or more of their weight above about the starting slab's middle, and can jump by 1 eV or more as a level crosses that share. They are a thin slab's, which may be surface states, and aren't the bulk's ionisation energy or electron affinity.", "edges": {"r²SCAN+rVV10": {"before": {"whole_slab": [-5.7, -2.19], "upper_half": [-5.7, -2.19]}, "after": {"whole_slab": [-7.16, -3.69], "upper_half": [-7.35, -3.38]}}, "HSE06": {"before": {"whole_slab": [-6.37, -1.99], "upper_half": [-6.37, -1.99]}, "after": {"whole_slab": [-7.81, -3.5], "upper_half": [-7.81, -3.08]}}}, "rise_of_the_vacuum_level_over_the_held_atoms'_potential": {"r²SCAN+rVV10": 1.5, "RPBE": 1.47, "rev-vdW-DF2": 1.34, "HSE06": 1.51}}, "other_structures": {"others_that_r²SCAN+rVV10_relaxed_to_within_0.01_to_0.2_eV_a_cell": 1}, "structure": {"about": "Relaxed in r²SCAN+rVV10, in Cartesian Å, and without its 49 deepest atoms.", "cell": [[14.966, 0.0, 0.0], [-7.483, 12.961, 0.0], [0.0, 0.0, 28.0]], "added": ["Br 7.40 12.72 15.08", "Br -0.04 2.51 11.61", "Br -5.32 11.73 11.40", "Br 1.88 5.62 11.18", "Br 5.64 11.80 11.08", "Br 7.44 8.69 11.07", "Br 3.69 2.01 11.06", "Br 11.35 2.17 11.05", "Br 1.88 11.85 11.04", "Br 7.51 2.10 11.04", "Br -3.66 8.59 11.04", "Br 5.55 5.39 11.03", "Br 9.39 5.43 11.02", "Br -1.88 11.84 10.95", "Br 0.02 8.66 10.93", "Br 3.82 8.74 10.90", "Br -1.82 5.35 10.89", "Br 1.13 0.87 8.43"], "others": ["Y 0.08 0.01 12.53", "Y 1.86 3.49 9.53", "Y 9.32 9.67 9.23", "Y 11.23 0.05 9.19", "Y 5.62 3.23 9.09", "Y 7.50 6.47 9.07", "Y 9.36 3.23 9.06", "Y 7.48 0.00 9.01", "Y 3.80 6.55 9.01", "Y 11.24 6.43 9.00", "Y -1.84 9.75 8.98", "Y 1.94 9.71 8.97", "Y -0.05 6.51 8.96", "Y -3.64 12.88 8.92", "Y 13.05 3.21 8.79", "Y 5.69 9.70 8.78", "O 7.47 4.30 8.60", "O 5.58 1.09 8.59", "O 5.68 7.56 8.54", "O 11.21 4.26 8.53", "O 1.85 7.48 8.51", "O 0.11 10.81 8.50", "O -1.92 7.63 8.49", "O 3.54 4.29 8.47", "O 0.18 4.24 8.43", "O 9.43 7.66 8.41", "O -3.87 10.72 8.40", "O 9.41 0.97 8.40", "O 3.79 10.99 8.35", "O 12.63 1.19 8.05", "O 7.66 10.33 8.05", "O 5.64 3.26 6.91", "O 7.49 6.40 6.89", "O 9.28 3.28 6.88", "O 3.88 6.63 6.76", "O 7.24 0.02 6.75", "O 11.32 6.29 6.73", "O -3.59 12.95 6.70", "O -1.75 9.88 6.68", "O -0.17 6.52 6.68", "O 1.95 9.54 6.68", "O -1.91 3.53 6.58", "O 5.40 9.52 6.57", "Y 1.86 7.31 6.19", "Y 0.25 10.91 6.19", "Y -2.09 7.72 6.18", "Y 7.47 4.31 6.14", "Y 3.95 4.48 6.13", "Y 9.38 7.29 6.12", "Y 9.10 1.19 6.11", "Y -3.71 10.77 6.02", "Y 0.04 4.37 6.01", "Y 3.71 10.81 6.00", "Y 5.60 1.31 5.93", "Y 11.02 4.21 5.91", "Y 5.82 7.43 5.90", "Y 13.09 1.40 5.85", "Y 7.21 10.63 5.85", "Y 2.13 0.87 5.67", "O 5.54 12.16 5.48", "O 0.31 2.10 5.46", "O -5.80 11.65 5.44"]}, "beyond_DFT": {"method": "The RPA is exact exchange and the random-phase approximation's correlation on PBEsol's orbitals, in our DFT code, as single points without spin on the r²SCAN+rVV10 structures, and rSE adds renormalised single excitations. The slabs have one shifted k-point, or 2×2 where that needed a large correction, and 10 Å or more of vacuum, and the response a cutoff of 200 eV, with our DFT code's own corrections for the mesh and that cutoff. A 2×2 mesh moved three such energies by at most 2%, and six with large corrections by 1 to 22% (about 0.02 eV at most). 400 eV moved three on Si(100) by about 1%. These values haven't been checked against measurements.", "k_mesh": "1×1", "reaction": "O(surface) + 2 HBr(g) → 2 Br(surface) + H₂O(g)", "mean_from_the_starting_surface_eV": {"RPA": -2.44, "RPA+rSE": -2.43}, "doubts": ["rSE may overbind on a metal with an empty d shell: against 13 measured adsorptions on TiO₂ it did so by a mean 29% (0.23 eV), where the plain RPA erred by 8%."]}, "run_times": ["r²SCAN+rVV10 relaxation of the starting surface in our DFT code, with other functionals' single points (120 atoms): 1,367 s on 16 vCPUs (Intel Xeon).", "r²SCAN+rVV10 relaxations of a gas in our DFT code, with other functionals' single points, 5 runs (2 to 4 atoms): 116 to 800 s each on 8 vCPUs (AMD EPYC).", "relaxations with the treatment undone, on the learned potential PET-MAD-S (1.6): 132 s on 16 vCPUs (Intel Xeon).", "HSE06 single points in our DFT code, from r²SCAN+rVV10's states (120 atoms): 60 s on one H200.", "basin hopping on the learned potentials PET-MAD-XS and PET-MAD-S (1.6), 3 runs (129 atoms): 3,930 to 5,226 s each on 16 vCPUs (AMD EPYC, Intel Xeon).", "random changes to structures, with no calculation: 11 s on 4 vCPUs (AMD EPYC).", "relaxations with a learned potential, and not DFT, 2 runs (129 atoms): 2 to 26 s each on one shared H100.", "r²SCAN+rVV10 relaxations of a coverage's candidates in our DFT code, with other functionals' single points (129 atoms): 3,322 s on 16 vCPUs (AMD EPYC).", "r²SCAN+rVV10 relaxations of the surfaces that products leave behind, in our DFT code, with other functionals' single points (125 atoms): 1,297 s on 16 vCPUs (Intel Xeon).", "HSE06 single points in our DFT code, from r²SCAN+rVV10's states (129 atoms): 118 s on one H100.", "the RPA on PBEsol's orbitals, in our DFT code, 3 runs (3 to 129 atoms): 14 to 159 s each on one H100.", "the RPA on PBEsol's orbitals, in our DFT code (2 atoms): 13 s on one H200."]}